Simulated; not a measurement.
{"material": "amorphous Al₉₂Hf₈ oxynitride with 50% N", "nominal_atomic_percent": {"Al": 41.22, "Hf": 3.58, "N": 27.6, "O": 27.6}, "how_its_cells_were_made": "The learned potential PET-MAD-S 1.6 cooled 6 melts of about 100 atoms (starting temperature 3400 to 3900 K) at 75 to 86 K/ps, with its pressure corrected to DFT's, to 45% of their starting temperature, and then to 300 K in a few ps. VASP, in r²SCAN+rVV10 without spin, then relaxed each glass's atoms and volume at 0 K. Springs kept the hot anions from pairing. So fast a quench leaves more disorder than a real glass has, and the composition may really crystallise or unmix.", "cell": "Number 1 of 6. One cell's values scatter about the glass's.", "atoms_in_the_cell": {"Al": 41, "Hf": 3, "N": 27, "O": 27}, "structure": {"method": "A learned potential's quench, last relaxed in r²SCAN+rVV10 by our DFT code.", "cubic_cell_side_angstrom": 10.371, "positions_angstrom": {"Al": [[7.92, 3.96, 0.71], [3.23, 6.92, 3.21], [6.12, 9.65, 8.68], [9.38, 3.17, 6.01], [0.47, 6.05, 7.55], [5.69, 7.62, 4.07], [9.98, 4.12, 8.96], [3.08, 0.05, 7.41], [5.37, 2.97, 2.54], [2.53, 3.84, 3.89], [7.18, 7.06, 9.92], [8.11, 1.83, 8.78], [4.94, 2.02, 8.15], [1.61, 1.46, 9.2], [9.53, 10.29, 4.02], [3.54, 1.2, 4.41], [8.3, 7.72, 7.24], [0.59, 9.01, 7.15], [3.24, 1.38, 1.36], [4.56, 9.04, 5.78], [5.1, 8.88, 1.1], [3.59, 4.49, 1.21], [0.29, 7.78, 2.44], [0.45, 2.34, 1.77], [6.34, 1.33, 0.63], [2.12, 9.11, 9.97], [10.07, 7.53, 9.8], [8.58, 7.24, 3.93], [7.78, 4.77, 7.72], [6.13, 6.08, 2.05], [6.39, 0.08, 3.43], [5.2, 3.35, 5.83], [4.35, 7.78, 8.62], [9.95, 4.52, 3.07], [1.86, 8.99, 4.94], [3.7, 4.98, 8.18], [2.05, 6.11, 10.31], [2.16, 9.61, 2.1], [8.36, 2.21, 3.15], [7.2, 4.7, 4.58], [2.98, 6.41, 5.97]], "Hf": [[8.78, 9.89, 1.18], [1.99, 3.06, 6.81], [7.22, 0.54, 6.19]], "N": [[0.4, 5.76, 9.59], [9.99, 7.75, 7.97], [7.88, 0.84, 4.3], [4.57, 9.33, 7.66], [5.72, 8.17, 9.83], [2.14, 5.13, 7.13], [8.15, 3.68, 9.28], [6.62, 10.06, 1.57], [4.92, 7.48, 2.32], [3.13, 1.73, 8.12], [6.29, 1.12, 9.1], [3.44, 9.81, 0.79], [9.57, 4.72, 7.17], [7.12, 2.64, 1.78], [3.1, 10.2, 5.55], [6.08, 9.28, 4.79], [8.48, 1.85, 6.99], [4.1, 7.44, 4.96], [7.0, 6.3, 3.66], [3.38, 2.89, 5.23], [1.53, 10.0, 8.43], [9.75, 1.03, 2.5], [1.66, 1.77, 0.58], [8.75, 3.74, 4.24], [9.18, 8.74, 3.04], [0.71, 8.54, 0.74], [1.87, 8.26, 3.27]], "O": [[3.27, 4.81, 9.87], [0.6, 2.55, 5.63], [9.95, 6.26, 3.07], [6.77, 4.45, 6.29], [8.51, 8.08, 0.05], [4.76, 2.08, 0.85], [2.62, 5.54, 4.3], [4.8, 3.74, 7.67], [8.8, 0.8, 10.06], [9.57, 3.79, 1.44], [7.31, 5.74, 0.74], [5.23, 4.66, 1.7], [8.59, 7.31, 5.63], [2.54, 0.73, 2.97], [0.24, 9.73, 5.44], [5.77, 3.73, 4.16], [7.45, 9.27, 7.54], [3.43, 3.25, 2.47], [2.57, 5.92, 1.64], [4.36, 6.44, 7.53], [7.47, 6.46, 8.27], [1.01, 3.52, 3.07], [5.56, 1.67, 6.43], [0.67, 2.78, 8.54], [5.07, 1.29, 3.44], [1.73, 7.78, 6.3], [2.8, 7.52, 9.49]]}}, "density": {"method": "The volume that VASP's r²SCAN+rVV10 gave after the learned potential's quench.", "known_error": "It was 4% from the measured density (root mean square) in 45 oxide glasses and dense films.", "g_per_cm3": 3.65}, "thermal_conductivity": {"method": "Calculated by the harmonic theory of Allen and Feldman, in r²SCAN+rVV10 without spin, by our plane-wave PAW DFT code. That relaxed the cell's atoms again at its volume, to 0.003 eV/Å, and found its force constants by perturbation theory, at 500 eV and Γ. They were interpolated to 4×4×4 wavevectors, with the long-ranged forces of the Born charges. A mode's diffusivity sums its couplings to the others by the heat flux, and we gave that sum's delta function a Gaussian's standard deviation of 1.6 meV, which is four spacings of the lower half of the modes. The modes have Bose–Einstein statistics, and the structure is frozen at every temperature. Anharmonicity, the long free paths of sound waves, any electrons' heat and a film's interfaces are left out.", "known_error": "It usually reads low, and it failed its check on films. For about 55 bulk oxide glasses at room temperature, it gave a median 0.8 of the measured value, and 0.65 to 1.1 for eight in ten. About a quarter of those were measured as diffusivities, which we multiplied by our own heat capacities. For 19 oxide and nitride films the median was 0.8 too, but that range was 0.5 to 1.6, and it predicted the changes between one laboratory's films no better than assuming none. In–Zn and In–Ga–Zn oxides read 0.45 to 0.75, and no oxide of Hf or Zr could be checked. Other temperatures are nearly unchecked, and the cold values can be much lower still, as Si₃N₄'s was at 100 K.", "at_300_k_w_per_m_k": 1.28, "along_x_y_and_z_at_300_k_w_per_m_k": [1.22, 1.27, 1.36], "by_temperature_w_per_m_k": {"100 K": 0.462, "150 K": 0.755, "200 K": 0.984, "250 K": 1.16, "300 K": 1.28, "400 K": 1.44, "500 K": 1.54, "600 K": 1.6}}, "dielectric_response": {"method": "Perturbation theory in r²SCAN+rVV10 by our DFT code, on a shifted 2×2×2 mesh, with the ions' part from the harmonic modes at Γ. One soft mode can dominate that part in a cell.", "known_error": "These weren't themselves checked against measurements. In 356 oxide cells both constants were a median 2% above those of a method in VASP, whose static constant erred by about 25% against measured oxides. That one was 1.6 to 1.8 times too high for five of nine films with much La or Zr, and only 0.4 to 0.6 of the four highest measured constants, those of Nb₂O₅, SrTa₂O₆, LaLuO₃ and a bismuth borate.", "electronic_dielectric_constant": 3.67, "static_dielectric_constant": 9.54, "mean_born_charges_e": {"Al": 2.65, "Hf": 4.23, "N": -2.42, "O": -2.08}}, "run_times": ["r²SCAN+rVV10 relaxation, perturbation theory with a field and Allen–Feldman sums in our DFT code (98 atoms): 374 s on 16 vCPUs (AMD EPYC)."]}